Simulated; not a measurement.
{"formula": "ScFe6Al6", "space_group": "Immm", "property": "magnetic moments under pressure", "method": {"name": "r²SCAN, from cells of slightly less and more volume with the shape and atoms relaxed, at 0 K", "program": "dft", "known_error": "In our tests of r²SCAN on three strongly magnetic metals, the net moment's fall with pressure was within 12% of the measured one in two of them, but three times too small in YFe₂, and in 29 crystals whose d ln m/d ln V was 1 or more, another meta-GGA found no magnetic order in half, and typically differed by a factor of two in the rest."}, "notes": ["The remaining notes are on the crystal's structure and ground state.", "r²SCAN can give a metal moments that are too large, or that the real one lacks, and can choose the wrong order."], "structure": {"cell": {"a": 4.931, "b": 8.484, "c": 8.528}, "sites": [["Sc", "2a", 0, 0, 0], ["Fe", "4h", 0, 0.2596, 0.5], ["Fe", "8k", 0.25, 0.25, 0.25], ["Al", "4g", 0, 0.3333, 0], ["Al", "4i", 0, 0, 0.3437], ["Al", "4j", 0.5, 0, 0.1854]], "relaxed_in": "r²SCAN", "starting_structure": "a calculated one from the Materials Project"}, "values": {"log_moment_slope_with_log_volume": 1.4, "hydrostatic_bulk_modulus_GPa": 128}, "ground_state": {"method": "r²SCAN", "program": "dft", "energy_above_hull_meV_per_atom": 0, "magnetic_order": "ferromagnetic"}, "notes_on_the_results": {"notes": ["With 2% less and more volume (steps of 0.02 in ln V), and the shape and atoms relaxed, in the same magnetic order, the pressure changes by +2.73 and −2.41 GPa, which is a bulk modulus of 128 GPa. Each 1% of volume changes a by 0.32%, b by 0.36% and c by 0.32%.", "The integral of the spin density's size, which is 1.17 μB per atom, changes by −2.52% when squeezed and by +3.06% when stretched, so d ln m/d ln V is 1.40. The net moment changes by −0.219 and +0.275 μB per formula unit."]}, "run_times": {"this_property": ["r²SCAN relaxation in a fixed cell, 6 runs (13 atoms, 500 k-points, spin-polarised): from 23 s (2 steps) to 30 s (3 steps) on 16 vCPUs (AMD EPYC), summing to 2.7 min."]}}